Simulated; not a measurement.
{"material": "amorphous Sn₃₆Zr₂₆Mg₂₀Ga₁₈ oxide", "family": "amorphous oxide semiconductors", "design": {"base": "Sn", "second": "Zr", "second_percent": 26, "third": "Mg", "third_percent": 20, "fourth": "Ga", "fourth_percent": 18}, "nominal_atomic_percent": {"Ga": 6.64, "Mg": 7.38, "O": 63.1, "Sn": 13.28, "Zr": 9.59}, "method": "One cell of this glass, which learned potentials quenched from the melt and DFT then relaxed. One cell's values scatter about the glass's. Springs kept the hot anions from pairing. So fast a quench leaves more disorder than a real glass has, and the composition may really crystallise or unmix. VASP then calculated the cells in r²SCAN+rVV10 at one k-point, without spin. A cell counts as relaxed if no force is over 0.15 eV/Å. A learned potential proposes how the ions follow a strain or a field, and directions in which it slides are pinned. That can leave one cell's modulus a fifth too high. The moduli are Voigt's averages, an upper bound. Neighbours are counted within 1.32 times the cation's usual distance to its three nearest anions, and their means are over the cations. The mean bond length averages each kind of bond's median. The formation energy is from the elements' crystals and molecules, whose runs had their own cutoff and k-meshes, with no correction. The electrons' responses are plain r²SCAN's. The spectrum is of independent electrons on a finer mesh, with the empty bands raised by HSE06's shift. Tauc's line is fitted where α is 30,000 to 200,000 per cm, and no gap is given where it ends well below the cells' lowest transitions. The index is at 633 nm, from ε∞ in a finite field, with that spectrum's dispersion.", "check_against_measurements": {"summary": "Against measurements on dense films and bulk glasses of oxides and oxynitrides, this method's mean error, and its root-mean-square error in a change, were: density 1% low and 5% (45 cases); Young's modulus 18% low and 21% (29 cases); index 1% high and 3% (34 cases); dielectric constant κ 3% low and 37% (76 cases); Tauc gap 13% low and 23% (31 cases, and 1 with no value). Over amorphous materials of all sorts, they were 1% high and 2% for 50 bond lengths, and 1% high and 13% for 53 coordination numbers. No formation energy or thermal conductivity was compared.", "properties": {"density": {"bar": "met", "least_change_taken_as_resolved": "12%"}, "Young's modulus": {"bar": "missed, with an error in a change of 21% (23% among films), against a bar of 11% and 64% for predicting no change", "least_change_taken_as_resolved": "26%"}, "refractive index": {"bar": "missed, with an error in a change of 4.1% among films, against a bar of 3.5% and 19% for predicting no change", "least_change_taken_as_resolved": "7%"}, "dielectric constant κ": {"bar": "missed, with an error in a change of 37% (45% among films), against a bar of 15% and 90% for predicting no change", "least_change_taken_as_resolved": "57%"}, "mean bond length": {"bar": "missed, with an error in a change of 2.7% among films, against a bar of 2% and 22% for predicting no change", "least_change_taken_as_resolved": "4%"}, "mean coordination number": {"bar": "missed, with an error in a change of 13% (15% among films), against a bar of 10% and 69% for predicting no change", "least_change_taken_as_resolved": "17%"}}}, "atoms_in_the_cell": {"Ga": 8, "Mg": 7, "O": 63, "Sn": 13, "Zr": 9}, "density_g_per_cm3": 5.334, "youngs_modulus_gpa": 114.3, "mean_coordination": 5.486, "mean_bond_length_angstrom": 2.041, "formation_energy_ev_per_atom": -2.449, "static_dielectric_constant": 14.797, "refractive_index": 1.971, "bulk_modulus_gpa": 109.189, "shear_modulus_gpa": 43.115, "electronic_dielectric_constant": 3.753, "hse06_gap_between_levels_at_gamma_ev": 3.318, "failures": [], "structure_from_the_learned_potential": {"cubic_cell_side_angstrom": 10.853, "positions_angstrom": {"Ga": [[10.181, 6.944, 7.72], [9.77, 7.033, 1.8], [1.998, 8.703, 6.363], [4.066, 6.952, 10.684], [4.515, 3.059, 7.844], [0.979, 0.487, 8.145], [9.947, 2.217, 3.433], [9.175, 4.168, 0.871]], "Mg": [[7.066, 2.517, 5.362], [3.742, 0.486, 6.416], [9.534, 4.537, 5.689], [3.526, 9.49, 8.99], [7.615, 4.459, 3.482], [9.923, 0.569, 6.239], [1.994, 9.325, 1.005]], "O": [[2.299, 1.737, 1.457], [5.358, 7.08, 5.26], [9.602, 6.489, 5.957], [4.825, 2.65, 1.618], [2.34, 7.562, 0.28], [7.705, 4.884, 10.65], [7.819, 10.563, 0.811], [1.114, 9.35, 4.824], [8.743, 6.847, 8.782], [7.513, 9.889, 8.956], [8.811, 3.195, 4.423], [4.104, 4.818, 6.926], [3.717, 9.265, 5.338], [3.065, 2.22, 7.03], [5.855, 5.025, 2.867], [2.121, 4.979, 1.707], [10.026, 0.041, 8.303], [5.097, 7.631, 1.604], [6.218, 4.26, 8.118], [1.163, 3.873, 10.263], [6.132, 7.188, 7.732], [0.464, 4.203, 4.718], [3.186, 9.508, 2.661], [8.901, 0.667, 3.033], [0.748, 10.286, 2.176], [5.365, 0.262, 0.841], [10.376, 5.676, 0.637], [0.624, 5.955, 8.662], [8.358, 5.843, 2.262], [9.351, 4.003, 7.628], [4.873, 10.244, 7.767], [1.539, 4.23, 7.043], [3.03, 1.103, 4.71], [5.616, 1.924, 6.701], [9.276, 9.748, 5.497], [8.956, 8.756, 3.246], [9.485, 2.942, 10.123], [2.88, 10.458, 10.497], [6.229, 9.392, 3.098], [0.48, 1.39, 4.335], [8.036, 0.988, 6.067], [0.245, 8.366, 7.029], [7.397, 7.718, 0.39], [3.298, 7.888, 7.649], [7.788, 3.151, 1.806], [5.162, 8.401, 9.984], [7.143, 4.537, 5.431], [10.464, 3.114, 1.891], [2.988, 3.925, 4.025], [0.1, 6.901, 3.279], [3.438, 6.469, 3.309], [1.914, 6.715, 5.678], [0.39, 1.884, 6.924], [6.477, 1.286, 3.884], [7.51, 1.729, 8.904], [2.251, 10.289, 7.472], [10.245, 0.601, 0.356], [4.826, 5.359, 0.466], [6.581, 9.683, 5.988], [4.586, 2.25, 9.499], [10.175, 8.475, 0.738], [1.212, 1.712, 9.422], [3.103, 5.78, 9.468]], "Sn": [[2.484, 5.944, 7.538], [1.911, 10.783, 3.654], [7.228, 7.933, 9.235], [5.909, 5.542, 6.51], [6.596, 5.958, 1.208], [9.663, 10.06, 1.808], [4.003, 4.44, 2.288], [1.405, 5.78, 10.76], [0.67, 2.19, 0.468], [7.899, 3.754, 8.996], [6.134, 9.278, 1.027], [5.056, 8.532, 6.637], [3.781, 1.341, 0.167]], "Zr": [[6.596, 1.611, 1.99], [4.384, 8.144, 3.552], [8.823, 0.478, 9.8], [6.674, 0.409, 7.452], [1.614, 5.625, 3.865], [1.893, 2.762, 5.42], [10.281, 8.132, 4.931], [0.354, 3.456, 8.4], [7.666, 10.289, 4.37]]}}, "structure_relaxed_by_dft": {"cubic_cell_side_angstrom": 10.848, "positions_angstrom": {"Ga": [[10.173, 6.946, 7.715], [9.748, 7.06, 1.809], [2.007, 8.696, 6.347], [4.067, 6.944, 10.671], [4.51, 3.057, 7.843], [0.994, 0.486, 8.151], [9.941, 2.215, 3.437], [9.168, 4.175, 0.879]], "Mg": [[7.066, 2.511, 5.367], [3.744, 0.485, 6.412], [9.541, 4.534, 5.687], [3.523, 9.48, 8.982], [7.607, 4.459, 3.488], [9.916, 0.551, 6.256], [1.998, 9.324, 1.001]], "O": [[2.303, 1.727, 1.474], [5.364, 7.08, 5.248], [9.594, 6.486, 5.949], [4.826, 2.644, 1.614], [2.342, 7.563, 0.278], [7.689, 4.881, 10.641], [7.806, 10.571, 0.814], [1.114, 9.357, 4.808], [8.724, 6.836, 8.772], [7.522, 9.892, 8.962], [8.803, 3.195, 4.432], [4.093, 4.819, 6.907], [3.72, 9.259, 5.333], [3.054, 2.21, 7.037], [5.849, 5.021, 2.87], [2.121, 4.966, 1.697], [10.024, 0.052, 8.314], [5.1, 7.622, 1.596], [6.211, 4.266, 8.11], [1.133, 3.879, 10.268], [6.139, 7.18, 7.729], [0.465, 4.199, 4.71], [3.196, 9.509, 2.65], [8.895, 0.661, 3.036], [0.753, 10.288, 2.165], [5.351, 0.252, 0.852], [10.359, 5.691, 0.64], [0.623, 5.956, 8.658], [8.349, 5.84, 2.267], [9.342, 4.004, 7.622], [4.876, 10.238, 7.766], [1.531, 4.229, 7.039], [3.038, 1.106, 4.704], [5.611, 1.921, 6.699], [9.274, 9.736, 5.482], [8.967, 8.724, 3.223], [9.464, 2.92, 10.107], [2.875, 10.454, 10.487], [6.235, 9.374, 3.092], [0.494, 1.394, 4.332], [8.033, 0.974, 6.068], [0.247, 8.371, 7.021], [7.399, 7.714, 0.394], [3.304, 7.871, 7.645], [7.784, 3.147, 1.812], [5.165, 8.398, 9.971], [7.123, 4.53, 5.426], [10.46, 3.121, 1.894], [2.995, 3.927, 4.03], [0.112, 6.899, 3.271], [3.444, 6.466, 3.294], [1.898, 6.715, 5.668], [0.387, 1.879, 6.924], [6.476, 1.273, 3.889], [7.48, 1.74, 8.907], [2.263, 10.278, 7.468], [10.236, 0.626, 0.374], [4.825, 5.344, 0.46], [6.583, 9.673, 5.993], [4.579, 2.251, 9.505], [10.167, 8.488, 0.716], [1.225, 1.722, 9.43], [3.096, 5.766, 9.46]], "Sn": [[2.478, 5.939, 7.532], [1.921, 10.785, 3.638], [7.225, 7.939, 9.235], [5.9, 5.545, 6.504], [6.588, 5.949, 1.209], [9.664, 10.063, 1.804], [4.004, 4.433, 2.287], [1.395, 5.787, 10.758], [0.678, 2.193, 0.481], [7.89, 3.759, 8.988], [6.136, 9.274, 1.026], [5.06, 8.523, 6.635], [3.778, 1.335, 0.173]], "Zr": [[6.596, 1.597, 1.991], [4.393, 8.146, 3.548], [8.826, 0.511, 9.807], [6.668, 0.407, 7.461], [1.619, 5.617, 3.852], [1.893, 2.757, 5.418], [10.292, 8.123, 4.92], [0.347, 3.452, 8.402], [7.659, 10.28, 4.374]]}}, "run_times": ["melt and quench on the learned potential PET-MAD-S 1.6 (with VASP's single points, to correct its pressure), 6 runs (97 to 105 atoms): 2,832 to 5,718 s each on 16 vCPUs (AMD EPYC, Intel Xeon).", "r²SCAN+rVV10 relaxation in VASP, 6 runs (97 to 105 atoms): 476 to 1,902 s each on 16 vCPUs (AMD EPYC, Intel Xeon).", "r²SCAN response to a field in VASP, 4 runs (97 to 100 atoms): 1,462 to 1,931 s each on 16 vCPUs (AMD EPYC, Intel Xeon).", "r²SCAN+rVV10 force constants in VASP, 4 runs (97 to 100 atoms): 1,384 to 1,538 s each on 16 vCPUs (AMD EPYC, Intel Xeon).", "r²SCAN+rVV10 elastic constants in VASP, 6 runs (97 to 105 atoms): 1,782 to 2,848 s each on 16 vCPUs (AMD EPYC, Intel Xeon).", "HSE06 levels in VASP, 4 runs (97 to 100 atoms): 190 to 354 s each on 16 vCPUs (AMD EPYC, Intel Xeon).", "r²SCAN optical spectrum in VASP, 4 runs (97 to 100 atoms): 1,316 to 2,202 s each on 16 vCPUs (AMD EPYC, Intel Xeon)."]}